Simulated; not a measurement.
{"formula": "Pb3(AsO4)2", "space_group": "R-3m", "property": "relaxed structure and formation energy", "method": {"name": "r²SCAN", "program": "dft", "known_error": "On oxides and halides in our tests, it missed measured formation enthalpies by 0.07 eV per atom and volumes by 1% on average. Its competing phases and elements may have used any of our builds. Put on one zero, their energies agreed within 0.13 meV per atom in nine of ten, but about one magnetic run in fifty ended in another state."}, "notes": ["A learned potential took the relaxation's first steps, and DFT finished it. No distortion of lower symmetry was looked for, except any that an order of spins or orbitals brings, so the crystal may be unstable against one.", "The values with spin–orbit coupling rest on a further run, with no atom moved. All the others leave it out. In our tests on four compounds of Pb, formation energies lay 0.12 eV per atom below measured enthalpies on average without the coupling, and 0.03 below with it.", "The hull is built from a list of measured and predicted phases of these elements, in the same method. Most of those were relaxed by a learned potential and then loosely by DFT, which in a few left the potential's cell as it was.", "Without spin–orbit coupling, which lowers free atoms of Tl, Pb, Bi and Po, the cohesive energy is too high.", "A label such as Pb1 counts that element's sites, in the structure's order.", "The formation energy is relative to fcc Pb, black As (not its usual form) and O₂ molecules.", "The gap in r²SCAN is typically 20 to 30% too narrow, by our tests.", "With spin–orbit coupling a gap in r²SCAN is usually too narrow, so it needn't be nearer the real one than the gap without."], "caution": "Some of these results are doubtful; see the notes after them.", "values": {"formation_energy_eV_per_atom": -1.43, "energy_above_hull_meV_per_atom": 22, "cohesive_energy_eV_per_atom": 4.27, "band_gap_eV": 3.52, "gap_is_direct": false, "least_direct_gap_eV": 3.64, "density_g_per_cm3": 7.92, "volume_Å3_per_atom": 14.5, "magnetic_order": "none", "formation_energy_with_spin_orbit_eV_per_atom": -1.346, "band_gap_with_spin_orbit_eV": 3.13, "least_direct_gap_with_spin_orbit_eV": 3.26, "dimensions_of_bonding": 3, "is_polar": false, "nearest_neighbours_Å": {"As–O": 1.68, "Pb–O": 2.34}, "neighbours": {"Pb1": "6 O at 2.62 Å", "Pb2": "10 O (1 at 2.34, 3 at 2.77 and 6 at 2.88 Å)", "As": "4 O (1 at 1.68 and 3 at 1.70 Å) [AsO₄ tetrahedron]", "O1": "1 As at 1.68 Å and 1 Pb at 2.34 Å (As–O–Pb 180°)", "O2": "1 As at 1.70 Å and 4 Pb (1 at 2.62, 1 at 2.77 and 2 at 2.88 Å)"}, "shortest_distances_of_other_pairs_Å": {"Pb–Pb": 3.66}, "lowest_mixture_of_other_formulas": [{"formula": "Pb8O5(AsO4)2", "space_group": "C2/m", "share_of_atoms": 0.505, "formation_energy_eV_per_atom": -1.382, "structure_is_from": "the Materials Project"}, {"formula": "PbAs2O6", "space_group": "P-31m", "share_of_atoms": 0.494, "formation_energy_eV_per_atom": -1.393, "structure_is_from": "the Materials Project"}], "energy_above_that_mixture_meV_per_atom": -43}, "measured": ["Measured on Pb3(AsO4)2 (phase not stated): density 7.8 g/cm³.", "Measured on Pb3(AsO4)2 (phase not stated): density 7.8 g/cm³ (given as specific gravity).", "Measured on Pb3(AsO4)2 (P21/c): formation enthalpy -1780.2 kJ/mol, or -1.4193 eV/atom (298 K).", "Measured on Pb3(AsO4)2 (phase not stated): formation enthalpy -1780.2 kJ/mol (single crystal, 298.15 K).", "Measured on As2Pb3O8 (P21/c): volume 15.04 Å³/atom (diffraction)."], "structure": {"cell": {"a": 5.658, "c": 20.4}, "sites": [["Pb", "3a", 0, 0, 0], ["Pb", "6c", 0, 0, 0.2069], ["As", "6c", 0, 0, 0.4044], ["O", "6c", 0, 0, 0.3219], ["O", "18h", 0.1703, 0.8297, 0.0989]], "relaxed_in": "r²SCAN", "before_relaxation": {"source": "a calculated one from the Materials Cloud three-dimensional crystals database, as copied in the data set Massive Atomic Diversity", "space_group": "R-3m", "cell": {"a": 5.648, "c": 20.401}, "sites": [["Pb", "3a", 0, 0, 0], ["Pb", "6c", 0, 0, 0.2054], ["As", "6c", 0, 0, 0.405], ["O", "6c", 0, 0, 0.3209], ["O", "18h", 0.1664, 0.8336, 0.1002]]}}, "notes_on_the_results": {"notes": ["Through its 6 O, Pb1 shares faces with 2 Pb, edges with 6 Pb, and corners with 6 As. Through its 10 O, Pb2 shares faces with 4 Pb, edges with 3 Pb and 3 As, and corners with 6 Pb and 4 As. Through its 4 O, As shares edges with 3 Pb, and corners with 7 Pb.", "The strongest bonds, judged by their lengths, form layers, but the longer bonds between those add up to enough for the network to count as three-dimensional. They wouldn't if all were about 0.1 Å longer, so calling it three-dimensional says little about how firmly the layers hold.", "The crystal lies 22 meV per atom above another structure of this formula, a measured one (COD 8103732) in space group P2_1/c. That structure has a formation energy of −1.453 eV per atom and 15.4 Å³ per atom, and is listed with 26 atoms in its primitive cell. On its own mesh of k-points, that structure's gap is 4.0 eV in r²SCAN.", "No moments survive from a start with parallel spins.", "The band gap is indirect, from the zone-boundary point k = (0, 0.5, 1) to a point near k = (0, 0.45, 0.3). At their nearest, the two edges' k-points lie 0.22 Å⁻¹ apart. The least direct gap lies at a point near k = (0, 0.5, 0.6). Here k is in the reciprocal axes of the conventional cell."]}, "run_times": {"relaxation_and_ground_state": ["r²SCAN single point, 2 runs (13 atoms): 8 s (36 k-points) and 12 s (4×4×4 k-mesh, spin-polarised) on 4 vCPUs (AMD EPYC).", "r²SCAN relaxation (13 atoms, 4×4×4 k-mesh, 8 steps): 21 s on 4 vCPUs (AMD EPYC).", "r²SCAN relaxation (13 atoms, 245 k-points, 2 steps): 7 s on 16 vCPUs (AMD EPYC).", "r²SCAN single point with band energies, 3 runs (13 atoms, 4×4×4 k-mesh): from 10 s (bands at 18 k-points) to 13 s (bands at 11 k-points) on 4 vCPUs (AMD EPYC), summing to 36 s.", "r²SCAN+SOC single point with band energies, 2 runs (13 atoms, 36 k-points): 9 s (with a search for the band edges over many further k-points) and 15 s (bands at 11 k-points) on 16 vCPUs (AMD EPYC).", "Together these used 13 vCPU-minutes."]}}